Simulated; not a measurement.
{"formula": "ScPd2In4", "space_group": "P4/mmm", "property": "relaxed structure and formation energy", "method": {"name": "r²SCAN", "program": "dft", "known_error": "On alloys and other crystals with few anions or none in our tests, it missed measured formation enthalpies by 0.05 eV per atom and volumes by 1.5% on average. Its competing phases and elements may have used one too. Put on one zero, their energies agreed within 0.13 meV per atom in nine of ten, but about one magnetic run in fifty ended in another state."}, "notes": ["A learned potential took the relaxation's first steps, and DFT finished it. No distortion of lower symmetry was looked for, except any that an order of spins or orbitals brings, so the crystal may be unstable against one.", "The hull is built from a list of measured and predicted phases of these elements, in the same method. Most of those were relaxed by a learned potential and then loosely by DFT, which in a few left the potential's cell as it was.", "In our tests the cohesive energies of 22 transition metals missed by 0.4 eV per atom on average, and a compound carries its elements' errors in proportion.", "The states at the Fermi level are averaged over about 0.1 eV.", "A label such as Pd1 counts that element's sites, in the structure's order.", "Our list of phases has no other structure of this formula, so none was compared."], "values": {"formation_energy_eV_per_atom": -0.576, "energy_above_hull_meV_per_atom": 19, "cohesive_energy_eV_per_atom": 3.69, "band_gap_eV": 0.0, "states_at_fermi_level_per_eV_per_atom": 0.37, "unenhanced_sommerfeld_coefficient_mJ_per_K2_per_mol_of_atoms": 0.87, "density_g_per_cm3": 8.33, "volume_Å3_per_atom": 20.42, "magnetic_order": "none", "dimensions_of_bonding": 3, "is_polar": false, "nearest_neighbours_Å": {"Pd–In": 2.76, "Sc–In": 2.96}, "neighbours": {"Sc": "8 In at 2.96 Å and 4 Pd at 3.22 Å", "Pd1": "8 In at 2.76 Å [cube]", "Pd2": "8 In at 2.96 Å and 4 Sc at 3.22 Å [cuboctahedron]", "In": "4 Pd (2 at 2.76 and 2 at 2.96 Å), 2 Sc at 2.96 Å and 5 In (1 at 3.12 and 4 at 3.22 Å)"}, "lowest_mixture_of_other_formulas": [{"formula": "ScPdIn2", "space_group": "I4mm", "share_of_atoms": 0.571, "formation_energy_eV_per_atom": -0.673, "structure_is_by_analogy": true}, {"formula": "Pd3In7", "space_group": "Im-3m", "share_of_atoms": 0.286, "formation_energy_eV_per_atom": -0.458, "structure_is_from": "the Materials Project"}, {"formula": "Pd2In3", "space_group": "P-3m1", "share_of_atoms": 0.143, "formation_energy_eV_per_atom": -0.556, "structure_is_from": "the Materials Project"}], "energy_above_that_mixture_meV_per_atom": 19}, "structure": {"cell": {"a": 4.548, "c": 6.911}, "sites": [["Sc", "1a", 0, 0, 0], ["Pd", "1b", 0, 0, 0.5], ["Pd", "1c", 0.5, 0.5, 0], ["In", "4i", 0, 0.5, 0.2746]], "relaxed_in": "r²SCAN", "before_relaxation": {"source": "a calculated one from the Alexandria database", "space_group": "P4/mmm", "cell": {"a": 4.575, "c": 7}, "sites": [["Sc", "1a", 0, 0, 0], ["Pd", "1b", 0, 0, 0.5], ["Pd", "1c", 0.5, 0.5, 0], ["In", "4i", 0, 0.5, 0.2743]]}}, "notes_on_the_results": {"notes": ["The formation energy is relative to hcp Sc (ferromagnetic in r²SCAN, unlike the real metal; the moments lower it by about 40 meV per atom), fcc Pd (ferromagnetic in r²SCAN, unlike the real metal; the moments lower it by about 10 meV per atom) and tetragonal In.", "The relaxed crystal is itself among the listed phases, one from Alexandria.", "No lower state came from starting with parallel or opposed spins."]}, "run_times": {"relaxation_and_ground_state": ["The learned potential PET-MAD, first guess at the structure, which DFT may not use (7 atoms): 10 s on 4 vCPUs (Intel Xeon).", "r²SCAN single point, 11 runs: from 9 s (7 atoms, 216 k-points, light settings) to 35 s (14 atoms, 128 k-points, spin-polarised, light settings) on 4 vCPUs (AMD EPYC), summing to 3.5 min.", "r²SCAN relaxation (7 atoms, 256 k-points, 4 steps): 17 s on 4 vCPUs (AMD EPYC).", "r²SCAN single point with band energies (7 atoms, 288 k-points, bands at 157 k-points): 17 s on 4 vCPUs (AMD EPYC).", "Together these used 17 vCPU-minutes."]}}